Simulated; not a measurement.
{"formula": "Ca3AsCl3", "space_group": "Pm-3m", "property": "point defect", "of": {"defect": "interstitial H"}, "method": {"name": "HSE06 supercell at one k-point, with the atoms held where r²SCAN+rVV10 left them after a search in PBEsol, and corrected for its size", "program": "VASP 6.6.1, with our DFT code for the band gap and the permittivities, and pydefect 0.10.1 for the correction", "known_error": "Hydrogen's levels were 0.09 eV from measured ones on average in eight semiconductors."}, "notes": ["Only a few of its possible places were calculated, so a lower one may have been missed. Only the nearest neighbours are listed, so longer bonds may be left out.", "The remaining notes are on the crystal's structure and ground state.", "The gap in r²SCAN+rVV10 is typically 20 to 30% too narrow, by our tests."], "caution": "Some of these results are doubtful; see the notes after them.", "structure": {"cell": {"a": 5.716}, "sites": [["Ca", "3c", 0, 0.5, 0.5], ["As", "1b", 0.5, 0.5, 0.5], ["Cl", "3d", 0.5, 0, 0]], "relaxed_in": "r²SCAN+rVV10", "starting_structure": "a calculated one from the Materials Project"}, "values": {"host_band_gap_eV": 2.73, "stable_charges": [1, -1], "transition_levels": [{"charges": "+1/-1", "above_valence_band_eV": 1.41, "below_conduction_band_eV": 1.31}]}, "ground_state": {"method": "r²SCAN+rVV10", "program": "our DFT code", "energy_above_hull_meV_per_atom": 0, "magnetic_order": "none"}, "notes_on_the_results": {"notes": ["Charges from +1 to −1 were calculated, in a supercell of 56 atoms whose images lie 11.4 Å apart. There, at one k-point, VASP relaxed twelve defect structures with PBEsol, and then, with r²SCAN+rVV10, the best at each charge that the defect held. A relaxation stops, often at its first step in the second functional, once it is predicted to gain under 4 meV more in the first or 8 meV in the second, and that gain is counted. One that runs out of steps may have up to 50 meV left. The size correction (after Kumagai and Oba) uses a static permittivity of 9.4.", "VASP then ran HSE06 on four of the defect's structures and on the perfect cell, with the atoms held. Those are the states that were stable in r²SCAN or might become so, and the hybrid hasn't tested any other charge. The valence-band top is the perfect cell's highest level, moved by r²SCAN's step from its k-point to the true top, and the gap of 2.7 eV is HSE06's by our DFT code.", "As the Fermi level rises through the gap, the defect's charge goes from +1 to −1. (+1/−1) lies 1.41 eV above the valence-band top and 1.31 eV below the conduction-band bottom. It takes more than one electron at once (negative U), and there the charge 0 lies 0.33 eV higher.", "Counting from the valence-band top, the study from r²SCAN+rVV10's energies, in the same gap, has (+1/−1) at 1.32 eV.", "At a charge of +1, it has 1 As at 1.54 Å. At a charge of −1, it has 3 Ca at 2.25 to 2.28 Å.", "HSE06 often makes so wide a gap too narrow, by a few tenths of an eV or, in the widest, by over 2 eV, so levels may lie further from one edge or both than is given, and one just inside the true gap may be missed."]}, "run_times": {"this_property": ["Our DFT code, r²SCAN single point, 2 runs (7 atoms): 3 s (54 k-points) and 5 s (256 k-points) on 4 vCPUs (Intel Xeon).", "Our DFT code, r²SCAN single point with band energies, 3 runs (7 atoms): from 3 s (54 k-points, bands at 3 k-points) to 6 s (54 k-points, bands at 36 k-points) on 4 vCPUs (Intel Xeon), summing to 13 s.", "Our DFT code, HSE06 single point (7 atoms, 54 k-points): 40 s on 16 vCPUs (Intel Xeon).", "Our DFT code, r²SCAN DFPT Γ-point phonons, permittivity and Born charges with their ground state (7 atoms, 5×5×5 k-mesh, 6×6×6 k-mesh for the field's response in a reduced basis): 52 s on 16 vCPUs (Intel Xeon).", "pydefect, finite-size charge corrections, 19 runs: 2 to 3 s each on 4 vCPUs (AMD EPYC), summing to 42 s.", "Its runs, timed or not, include those on the perfect crystal, and the semilocal search for the defect's structures."]}}